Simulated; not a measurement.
{"formula": "LaYS2", "space_group": "R-3m", "property": "band gap", "method": {"name": "HSE06, without phonons or spin–orbit coupling", "program": "dft", "known_error": "In our tests HSE06 closed several narrow gaps, of up to 0.3 eV, and an optical one of 0.75 eV. A zero can also be false where the real crystal has a lower symmetry."}, "notes": ["The calculation keeps the crystal's symmetry, so it could miss a gap that needs orbitals or charges to order, or atoms to pair."], "values": {"band_gap_eV": 0.0}, "structure": {"cell": {"a": 3.994, "c": 20.166}, "sites": [["La", "3a", 0, 0, 0], ["Y", "3b", 0, 0, 0.5], ["S", "6c", 0, 0, 0.2428]], "relaxed_in": "r²SCAN", "starting_structure": "a calculated one from the Alexandria database"}, "ground_state": {"method": "r²SCAN", "program": "dft", "energy_above_hull_meV_per_atom": 0, "band_gap_eV": 0.0, "magnetic_order": "none"}, "run_times": {"this_property": ["HSE06 single point with band energies (4 atoms, 196 k-points, bands at 10 k-points): 13 s on 16 vCPUs (AMD EPYC)."]}}